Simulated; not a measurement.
{"formula": "Na2ZnS2", "space_group": "Ibam", "property": "elastic stiffness", "method": {"name": "r²SCAN, from the stresses under strains of about 1% with the atoms relaxed, at 0 K", "program": "dft", "known_error": "In our tests of r²SCAN on semiconductors and insulators without moments, the bulk modulus was typically 6% from the measured one (167 crystals), and the shear modulus 4%, mostly too high (57)."}, "notes": ["The constants are the independent ones, in Voigt's notation, with x along a and y in the plane of a and b.", "The first three moduli are a polycrystal's, as Hill's means of Reuss's and Voigt's bounds, and they give the sound speeds and the Debye temperature. The hydrostatic bulk modulus is a single crystal's, in the limit of zero pressure. The minimum conductivity is Cahill's estimate of what vibrations alone would carry in the same solid fully disordered, at high temperature, and isn't the crystal's.", "An elastically stable crystal can still have unstable vibrations.", "The remaining notes are on the crystal's structure and ground state.", "The gap in r²SCAN is typically 20 to 30% too narrow, by our tests."], "values": {"bulk_modulus_GPa": 35.7, "shear_modulus_GPa": 15.8, "young_modulus_GPa": 41.4, "poisson_ratio": 0.31, "elastically_stable": true, "elastic_constants_GPa": {"C11": 52.4, "C12": 34.5, "C13": 23.4, "C22": 62.7, "C23": 22.8, "C33": 49.4, "C44": 15.7, "C55": 19.3, "C66": 17.8}, "density_g_per_cm3": 2.8, "hydrostatic_bulk_modulus_GPa": 35.2, "bulk_modulus_bounds_GPa": [35.2, 36.2], "shear_modulus_bounds_GPa": [15.5, 16.1], "universal_anisotropy_index": 0.23, "bulk_over_shear_modulus": 2.25, "young_moduli_along_x_y_z_GPa": [30.6, 38.6, 37.6], "linear_compressibilities_along_x_y_z_per_TPa": [9.22, 6.13, 13.0], "longitudinal_sound_speed_km_per_s": 4.51, "transverse_sound_speed_km_per_s": 2.38, "mean_sound_speed_km_per_s": 2.66, "debye_temperature_K": 288, "minimum_lattice_thermal_conductivity_W_per_m_K": 0.68}, "structure": {"cell": {"a": 6.377, "b": 11.155, "c": 5.863}, "sites": [["Na", "8j", 0.1532, 0.3578, 0], ["Zn", "4a", 0, 0, 0.25], ["S", "8j", 0.2136, 0.1116, 0]], "relaxed_in": "r²SCAN", "starting_structure": "a calculated one from the Materials Project"}, "ground_state": {"method": "r²SCAN", "program": "dft", "energy_above_hull_meV_per_atom": 10, "magnetic_order": "none"}, "run_times": {"this_property": ["r²SCAN relaxation in a fixed cell for the elastic constants, 6 runs (10 atoms, 96 k-points, 4 steps): 9 to 11 s each on 16 vCPUs (AMD EPYC), summing to 62 s.", "r²SCAN relaxation in a fixed cell for the elastic constants (10 atoms, 96 k-points, 1 step): 9 s on 4 vCPUs (AMD EPYC).", "Together these used 17 vCPU-minutes."]}}